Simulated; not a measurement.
{"formula": "C11H12O5N2", "space_group": "P1", "property": "spin–orbit splittings at the band edges", "method": {"name": "r²SCAN with spin–orbit coupling", "program": "dft", "known_error": "In our tests on 11 semiconductors with no atom heavier than tellurium, r²SCAN's split-off energies were typically 5% under the measured ones (in Carrier and Wei, arXiv:cond-mat/0403409), while its gaps are usually too narrow, and its spin splittings have had only one test against measurement (Sakano et al., arXiv:1205.3005)."}, "notes": ["The bands, and so the gap, were made self-consistent with spin–orbit coupling, with no atom moved.", "Coordinates of k are in the reciprocal axes of the conventional cell.", "The remaining notes are on the crystal's structure and ground state.", "In a crystal of molecules, the gap in r²SCAN+rVV10 was typically 35 to 45% narrower than by G₀W₀ in our tests."], "values": {"r²SCAN_gap_without_the_coupling_eV": 2.78, "r²SCAN_gap_with_the_coupling_eV": 2.78, "valence_top_at": "zone-boundary point k = (0.5, −0.5, 0)", "conduction_bottom_at": "near k = (0.11, 0.47, −0.47)", "valence_spin_splitting_meV": 0, "valence_spin_splitting_coefficient_α_eV_Å": "under 0.05", "conduction_spin_splitting_meV": 0, "conduction_spin_splitting_coefficient_α_eV_Å": "under 0.05"}, "structure": {"cell": {"a": 4.817, "b": 6.034, "c": 9.695, "alpha": 99.78, "beta": 100.5, "gamma": 89.76}, "sites": [["C", "1a", 0, 0, 0], ["C", "1a", 0.0086, 0.8931, 0.4697], ["C", "1a", 0.0332, 0.8547, 0.2182], ["C", "1a", 0.1265, 0.0036, 0.1406], ["C", "1a", 0.1791, 0.9349, 0.6172], ["C", "1a", 0.4535, 0.5223, 0.9334], ["C", "1a", 0.5161, 0.4119, 0.5552], ["C", "1a", 0.5871, 0.4037, 0.7104], ["C", "1a", 0.6842, 0.693, 1.0082], ["C", "1a", 0.7794, 0.8483, 0.9351], ["C", "1a", 0.8165, 0.698, 0.1501], ["H", "1a", 0.067, 0.1197, 0.9404], ["H", "1a", 0.1057, 0.0893, 0.6744], ["H", "1a", 0.1358, 0.7978, 0.6714], ["H", "1a", 0.2906, 0.1275, 0.1936], ["H", "1a", 0.2527, 0.566, 0.966], ["H", "1a", 0.3704, 0.8958, 0.3878], ["H", "1a", 0.2885, 0.4064, 0.5171], ["H", "1a", 0.4051, 0.9467, 0.6181], ["H", "1a", 0.5083, 0.3545, 0.9553], ["H", "1a", 0.5987, 0.5708, 0.5364], ["H", "1a", 0.6167, 0.2753, 0.496], ["H", "1a", 0.6812, 0.8498, 0.8256], ["O", "1a", 0.3998, 0.5164, 0.7824], ["O", "1a", 0.4801, 0.4764, 0.2056], ["O", "1a", 0.748, 0.8777, 0.4478], ["O", "1a", 0.7879, 0.3126, 0.7695], ["O", "1a", 0.9162, 0.4387, 0.3013], ["N", "1a", 0.1561, 0.8751, 0.3626], ["N", "1a", 0.7329, 0.5269, 0.2258]], "relaxed_in": "r²SCAN+rVV10", "starting_structure": "a measured one from the Crystallography Open Database"}, "ground_state": {"method": "r²SCAN+rVV10", "program": "dft", "energy_above_hull_meV_per_atom": 306, "magnetic_order": "none"}, "notes_on_the_results": {"notes": ["Without the coupling, neither edge is a threefold level that lies clear of the other bands, so no split-off energy is given.", "Spins at the valence edge: the band's two branches lie within 1 meV of each other. Near the zone-boundary point k = (0.5, −0.5, 0) they have no splitting that is linear in k, or one with a coefficient under 0.05 eV Å.", "Spins at the conduction edge: the band's two branches lie within 1 meV of each other. Near the zone-boundary point k = (0, 0.5, −0.5) they have no splitting that is linear in k, or one with a coefficient under 0.05 eV Å.", "The remaining notes are on the crystal's structure and ground state.", "Its volume ends 5% smaller than in the measured structure from which it began. The calculation leaves out thermal and zero-point expansion."]}, "run_times": {"this_property": ["r²SCAN single point (30 atoms, 36 k-points): 10 s on 4 vCPUs (AMD EPYC).", "r²SCAN single point (30 atoms, 144 k-points): 15 s on 16 vCPUs (AMD EPYC).", "r²SCAN single point with band energies, 3 runs (30 atoms, 36 k-points): from 5 s (bands at 15 k-points) to 12 s (bands at 138 k-points) on 16 vCPUs, summing to 27 s.", "r²SCAN+SOC single point with band energies (30 atoms, 36 k-points, with a search for the band edges over many further k-points): 37 s on 16 vCPUs (AMD EPYC).", "Together these used 22 vCPU-minutes."]}}